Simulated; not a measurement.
{"formula": "Bi2S3", "space_group": "Pnma", "property": "quasiparticle band gap", "method": {"name": "G₀W₀ from r²SCAN, without phonons or spin–orbit coupling, but for the values that name the coupling", "program": "our DFT code", "known_error": "In our tests on nine simple compounds of Tl, Pb or Bi, G₀W₀ from r²SCAN was 0.3 eV too wide on average with spin–orbit coupling."}, "notes": ["For the gap with spin–orbit coupling, each band edge is moved as the coupling moves it in r²SCAN.", "Our DFT code gives the quasiparticle levels, and our own scripts extrapolate them in plane waves and k-points and interpolate them onto a denser mesh of k-points.", "Coordinates of k are in the reciprocal axes of the conventional cell."], "caution": "The crystal's structure or ground state is in some doubt; see the notes after the results.", "values": {"band_gap_eV": 1.98, "gap_type": "indirect, but nearly direct", "valence_top_at": "near k = (0.33, 0, 0)", "conduction_bottom_at": "Γ", "least_direct_gap_eV": 2.01, "least_direct_gap_at": "near k = (0, 0, 0.18)", "numerical_error_eV": 0.06, "quasiparticle_weight_at_valence_top": 0.75, "quasiparticle_weight_at_conduction_bottom": 0.79, "gap_between_the_same_states_in_r²SCAN_eV": 1.65, "gap_between_the_same_states_with_bare_exchange_eV": 6.6, "band_gap_with_spin_orbit_eV": 1.49, "conduction_bottom_with_spin_orbit_at": "near k = (0, 0, 0.17)", "least_direct_gap_with_spin_orbit_eV": 1.52}, "measured": ["The measured band gap is about 1.3 eV, at an unstated temperature, taken here to be of the form with space group Pnma (quoted by Fortulan et al., ACS Applied Energy Materials, 2022).", "A measured gap includes the effects of vibrations and of spin–orbit coupling, which usually narrow it, and an optical one is lower again by the exciton's binding. Where the gap is indirect, a value that isn't said to be direct or indirect may be the lowest direct gap.", "Measured: band gap 1.3 eV (direct).", "Measured: band gap 1.3 eV (orthorhombic).", "Measured on Bi2S3 (Pnma): smallest direct gap 1.7 eV (electrodeposited film)."], "structure": {"cell": {"a": 11.361, "b": 3.987, "c": 11.076}, "sites": [["Bi", "4c", 0.0133, 0.25, 0.1743], ["Bi", "4c", 0.3393, 0.25, 0.9672], ["S", "4c", 0.0491, 0.25, 0.6286], ["S", "4c", 0.2141, 0.25, 0.3067], ["S", "4c", 0.3784, 0.25, 0.5572]], "relaxed_in": "r²SCAN+rVV10", "starting_structure": "a measured one from the Crystallography Open Database"}, "ground_state": {"method": "r²SCAN+rVV10", "program": "our DFT code", "energy_above_hull_meV_per_atom": 0, "band_gap_eV": 1.6, "band_gap_with_spin_orbit_eV": 1.13, "magnetic_order": "none"}, "notes_on_the_results": {"notes": ["G₀W₀ starts from r²SCAN without rVV10, whose gap on this structure is 1.64 eV.", "At their nearest, the two edges' k-points lie 0.18 Å⁻¹ apart.", "On 12 k-points, with the screening and the empty bands cut off at 100 eV, G₀W₀'s gap is an unconverged 1.85 eV. Extrapolating the mesh, from 4 and 12 points, changes that by +0.01 eV. Extrapolating the basis, by runs with harder PAW files and cutoffs of up to 260 eV on a coarser mesh, and by a remainder that is fitted to higher cutoffs in small cells, changes it by +0.12 eV. An edge lies between the mesh's points, where the correction is interpolated. The numerical error is about ±0.06 eV, mostly from the basis.", "The remaining notes are on the crystal's structure and ground state.", "Only estimates put some other structures of this formula higher, so one may still be lower. They rest partly on a stored DFT result in ABINIT's r²SCAN, shifted by a fit to the scale of our DFT code's r²SCAN+rVV10, and partly on a structure that a learned potential relaxed, and DFT didn't."]}, "run_times": {"this_property": ["Our DFT code, G₀W₀@r²SCAN quasiparticle energies with their ground state, 3 runs (20 atoms): from 35 s (2 k-points, 1,235 bands, 100 eV screening cutoff) to 55 s (2 k-points, 1,354 bands, 105 eV screening cutoff) on 4 vCPUs (Intel Xeon), summing to 2.4 min.", "Our DFT code, G₀W₀@r²SCAN quasiparticle energies with their ground state, 2 runs (20 atoms): 44 s (12 k-points, 1,235 bands, 100 eV screening cutoff) and 1.7 min (2 k-points, 2,543 bands, 165 eV screening cutoff) on 16 vCPUs.", "Our DFT code, G₀W₀@r²SCAN quasiparticle energies with their ground state (20 atoms, 2 k-points, 4,905 bands, 260 eV screening cutoff): 3.6 min on 60 vCPUs (AMD EPYC).", "Our DFT code, r²SCAN+rVV10 single point with band energies, 2 runs (20 atoms, 20 k-points): 8 s (bands at 4 k-points) and 15 s (bands at 2 k-points) on 4 vCPUs (Intel Xeon).", "Our DFT code, r²SCAN single point, 2 runs (20 atoms): 8 s (20 k-points) and 15 s (90 k-points) on 4 vCPUs (AMD EPYC).", "Our DFT code, r²SCAN single point with band energies, 3 runs (20 atoms, 20 k-points): from 5 s (bands at 22 k-points) to 7 s (bands at 44 k-points) on 16 vCPUs (AMD EPYC), summing to 19 s.", "Our DFT code, r²SCAN single point with band energies, 3 runs (20 atoms, 20 k-points): from 9 s (bands at 10 k-points) to 12 s (bands at 2 k-points) on 4 vCPUs, summing to 30 s.", "Our DFT code, r²SCAN+SOC single point with band energies (20 atoms, 20 k-points, with a search for the band edges over many further k-points): 4 s on one H100 GPU.", "Together these used 4.6 vCPU-hours and 4 s of an H100."]}}